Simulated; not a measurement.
{"formula": "AuSbTe", "space_group": "C2/c", "property": "band gap under pressure", "method": {"name": "r²SCAN+rVV10, from cells of slightly less and more volume with the shape and atoms relaxed, at 0 K", "program": "dft", "known_error": "In our tests of r²SCAN on nine mostly stiff crystals without moments, the gap's dE/d ln V was on average 1.0 eV from the measured one and its dE/dP 7 meV per GPa, though a soft crystal's error per GPa can be many times that."}, "notes": ["The slopes leave out spin–orbit coupling, which can change them.", "The remaining notes are on the crystal's structure and ground state.", "Without spin–orbit coupling, a narrow gap in r²SCAN+rVV10 of a compound of Sb, Te, Hg or Tl can be too wide as well as too narrow."], "values": {"gap_slope_with_pressure_meV_per_GPa": -168, "gap_slope_with_log_volume_eV": 5.84, "least_direct_gap_slope_with_log_volume_eV": 1.82, "hydrostatic_bulk_modulus_GPa": 34.7}, "structure": {"cell": {"a": 12.053, "b": 4.527, "c": 12.442, "beta": 106}, "sites": [["Au", "8f", 0.1282, 0.2249, 0.1273], ["Sb", "8f", 0.0296, 0.2185, 0.9045], ["Te", "8f", 0.1995, 0.1507, 0.3544]], "relaxed_in": "r²SCAN+rVV10", "starting_structure": "a calculated one from the Open Quantum Materials Database"}, "ground_state": {"method": "r²SCAN+rVV10", "program": "dft", "energy_above_hull_meV_per_atom": 0, "band_gap_eV": 0.23, "band_gap_with_spin_orbit_eV": 0.19, "magnetic_order": "none"}, "notes_on_the_results": {"notes": ["With 1% less and more volume (steps of 0.01 in ln V), and the shape and atoms relaxed, the pressure changes by +0.36 and −0.33 GPa, which is a bulk modulus of 34.7 GPa. Each 1% of volume changes a by 0.12%, b by 0.64% and c by 0.23%, and the angles too.", "The r²SCAN+rVV10 gap changes by −60 meV when squeezed and by +57 meV when stretched, so dE/d ln V is 5.84 eV and dE/dP is −168.5 meV per GPa.", "The least direct gap changes by −18 meV when squeezed and by +19 meV when stretched, so its dE/d ln V is 1.82 eV and its dE/dP is −52.5 meV per GPa."]}, "run_times": {"this_property": ["r²SCAN+rVV10 relaxation in a fixed cell, 9 runs (12 atoms, 120 k-points): from 10 s (1 step) to 74 s (5 steps) on 16 vCPUs (AMD EPYC), summing to 3.9 min.", "r²SCAN+rVV10 single point with band energies, 3 runs (12 atoms): from 16 s (96 k-points, bands at 117 k-points) to 22 s (80 k-points, bands at 116 k-points) on 16 vCPUs (AMD EPYC), summing to 54 s.", "Together these used 76 vCPU-minutes."]}}